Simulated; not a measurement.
{"formula": "Na2ZnSn2S6", "space_group": "Fdd2", "property": "the gap in a hybrid that is tuned to an exact condition in this crystal", "method": {"name": "an optimally tuned hybrid, starting from the crystal as relaxed in r²SCAN+rVV10", "program": "Our DFT code; Quantum ESPRESSO 7.5 and the patched development version 8.0dev_s227 for the tuning; Wannier90 4.0.3", "run_in": "an optimally tuned hybrid with spin–orbit coupling", "in_general": "It is a PBE-based variant of Wing et al.'s hybrid (arXiv:2012.03278). Exact exchange has a share 1/ε∞ at long range. At short range it is tuned until removing an electron from a valence Wannier function costs its level's depth. Elements beyond Ni bring spin–orbit coupling. On 16 simple solids' measured cells, ours missed measured gaps by 0.13 eV on average, 0.4 at worst, allowing for omitted zero-point motion. Quantum ESPRESSO gives the energies, Wannier90 the function, pydefect the images' term and our DFT code the bands. Our own scripts find the share and the function's level and spread, and take spin–orbit coupling and off-mesh edges from a simpler hybrid.", "caveats": ["With r²SCAN's permittivity in place of a hybrid's, this version's gaps lay 0.1 eV under the published method's on average in 16 solids, and 0.3 eV under at most."]}, "notes": ["The crystal as relaxed in r²SCAN+rVV10 was calculated, with no atom moved, in a hybrid based on PBE whose share of exact exchange changes smoothly with the distance between electrons, from one value to another, and is half-way at 1.3 Å. That distance, set by a range parameter of 0.2 per bohr, is held fixed. Quantum ESPRESSO and Wannier90 tuned the share, and our DFT code gave the bands."], "structure": {"cell": {"a": 13.008, "b": 23.448, "c": 7.241}, "sites": [["Na", "16b", 0.0785, 0.2005, 0], ["Zn", "8a", 0, 0, 0.2376], ["Sn", "16b", 0.1225, 0.1111, 0.5143], ["S", "16b", 0.0372, 0.4208, 0.5545], ["S", "16b", 0.0547, 0.3629, 0.0762], ["S", "16b", 0.1044, 0.2648, 0.6724]], "relaxed_in": "r²SCAN+rVV10", "starting_structure": "a measured one from the Crystallography Open Database"}, "values": {"band_gap_by_the_optimally_tuned_hybrid_in_eV": 3.59, "excess_of_the_least_direct_gap_over_the_band_gap_by_the_optimally_tuned_hybrid_in_eV": 0, "tuned_share_of_exact_exchange_at_short_range_in_%": 32.4, "spread_of_the_Wannier_function_that_it's_tuned_on_in_Å²": 2.08}, "notes_on_the_results": {"notes": ["At long range the share is 21.9%, the inverse of the electronic permittivity, which by perturbation theory in r²SCAN is 4.56, the mean of the principal values 4.28, 4.63 and 4.78.", "The share at short range was tuned on a Wannier function of the topmost isolated valence bands (16 per formula unit). Of the functions nearest to S, which make up 99% of the levels near the valence top, it had the highest mean level in a first trial. Its centre is at S, and its spread is 2.08 Å².", "In exact theory, taking an electron out of the highest filled level costs just that level's depth. A solid's bands are too spread out to show whether a hybrid obeys this, so it is asked of the function. In a cell of 66 atoms, with 0.38 eV added for the hole's periodic images, taking the electron out cost 0.07 eV more than the depth at a share of 29%, and 0.01 eV less than the depth at a share of 33%. A straight line through those gives the tuned share, 32.4%. An error of a tenth in the images' term would move that by 1.8 points.", "Band gap in the tuned hybrid, with spin–orbit coupling: 3.59 eV, direct, at Γ. Without the coupling the band gap is 3.61 eV. The change that the coupling makes was found on a coarser k-mesh."]}, "run_times": {"this_calculation": ["Our DFT code, r²SCAN DFPT permittivity and Born charges with their ground state (22 atoms, 32 k-points, further k-points of its own for the field's response): 45 s on 16 vCPUs (AMD EPYC).", "pydefect, image-charge correction: 2 s on 4 vCPUs (AMD EPYC).", "Our DFT code, PBE-based global hybrid single point (22 atoms, 24 k-points): 58 s on 32 vCPUs (AMD EPYC).", "Our DFT code, range-separated hybrid single point (22 atoms, 24 k-points): 57 s on 32 vCPUs (AMD EPYC).", "Our DFT code, range-separated hybrid single point (22 atoms, 15 k-points): 67 s on 16 vCPUs (AMD EPYC).", "Our DFT code, r²SCAN+SOC single point with band energies (22 atoms, 12 k-points, with a search for the band edges over many further k-points): 41 s on 16 vCPUs (AMD EPYC).", "Our DFT code, PBE-based global hybrid single point with band energies (22 atoms, 15 k-points, bands at 4 k-points): 3.7 min on 16 vCPUs (AMD EPYC).", "Our DFT code, PBE-based global hybrid+SOC single point (22 atoms, 15 k-points): 5.0 min on 32 vCPUs (AMD EPYC)."]}}